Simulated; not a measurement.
{"formula": "SrLa7Cu4Sn4O24", "space_group": "Pm", "property": "Mössbauer parameters", "of": {"nucleus": "119Sn"}, "method": {"name": "r²SCAN", "program": "dft", "known_error": "In our tests its isomer shifts missed 27 measured ones by 0.12 mm/s on average, and its splittings were typically a quarter off, and too large for tin(II)."}, "notes": ["The parameters are for atoms at rest. Velocities are for the γ ray of 23.87 keV. The splitting has the sign of eQVzz, for the excited level's tabulated quadrupole moment Q of −132 mb (Stone, IAEA, INDC(NDS)-0833, 2021). A site's number counts its element's sites in the structure's order.", "The hyperfine field rests on the calculated magnetic order, leaves out its orbital and dipolar parts, and isn't given as a value. At Sb in Pd₂MnSb it was 15% too large (Phys. Rev. C 13, OSTI 7362589).", "The isomer shift is against CaSnO₃ or SnO₂, from the density at the nucleus by a straight line that is fitted to the measured shifts of 27 sites. How well it ranks similar crystals hasn't been tested.", "Spin–orbit coupling is left out, which can move the gradients at and beside Sn. In our tests it moved some heavy elements' by next to nothing, and Bi's in Bi₂Se₃ by over half.", "The gradients are those of the magnetic state, whose order, uneven filling of the orbitals or slight distortion can give a site a gradient or an asymmetry that the structure's symmetry forbids.", "The remaining notes are on the crystal's structure and ground state.", "Without a U, r²SCAN can turn an insulating oxide or halide with moments into a metal.", "r²SCAN can give a metal moments that are too large, or that the real one lacks, and can choose the wrong order."], "structure": {"cell": {"a": 7.818, "b": 7.821, "c": 8.425, "beta": 91.08}, "sites": [["Sr", "1a", -0.0016, 0, 0.0006], ["La", "1a", 0.0039, 0, 0.4399], ["La", "1a", 0.49, 0, 0.4325], ["La", "1a", 0.5081, 0, 0.9926], ["La", "1b", 0.4468, 0.5, 0.02], ["La", "1b", 0.4472, 0.5, 0.4686], ["La", "1b", 0.9392, 0.5, 0.475], ["La", "1b", 0.9562, 0.5, 0.0337], ["Cu", "2c", 0.2242, 0.2493, 0.2311], ["Cu", "2c", 0.7245, 0.2497, 0.2322], ["Sn", "2c", 0.2224, 0.2489, 0.7341], ["Sn", "2c", 0.7246, 0.2497, 0.7344], ["O", "1a", 0.2069, 0, 0.2227], ["O", "1a", 0.258, 0, 0.8107], ["O", "1a", 0.6477, 0, 0.7], ["O", "1a", 0.7477, 0, 0.2631], ["O", "1b", 0.1934, 0.5, 0.6523], ["O", "1b", 0.2496, 0.5, 0.2509], ["O", "1b", 0.6975, 0.5, 0.2095], ["O", "1b", 0.803, 0.5, 0.7655], ["O", "2c", 0.1765, 0.3048, 0.9648], ["O", "2c", 0.2764, 0.2024, 0.5018], ["O", "2c", 0.4742, 0.2237, 0.1977], ["O", "2c", 0.4746, 0.3037, 0.7915], ["O", "2c", 0.6778, 0.2961, 0.4971], ["O", "2c", 0.761, 0.211, 0.9716], ["O", "2c", 0.9721, 0.2017, 0.6655], ["O", "2c", 0.9744, 0.2785, 0.2698]], "relaxed_in": "r²SCAN", "starting_structure": "a calculated one from the Materials Project"}, "values": {"sites": {"Sn1": {"isomer_shift_mm_per_s": 0.14, "quadrupole_splitting_mm_per_s": 0.61, "Vzz_1e21_V_per_m2": -7.3, "asymmetry": 0.29, "Vzz_axis": "towards a neighbouring O", "contact_hyperfine_field_T": null}, "Sn2": {"isomer_shift_mm_per_s": 0.14, "quadrupole_splitting_mm_per_s": 0.5, "Vzz_1e21_V_per_m2": -5.76, "asymmetry": 0.5, "Vzz_axis": "at 12° to its shortest bond (to O)", "contact_hyperfine_field_T": null}}, "mean_isomer_shift_mm_per_s": 0.14}, "ground_state": {"method": "r²SCAN", "program": "dft", "energy_above_hull_meV_per_atom": 27, "magnetic_order": "antiferromagnetic"}, "notes_on_the_results": {"notes": ["At Sn1 the calculation gives a contact hyperfine field of size 1.6 T.", "At Sn2 the calculation gives a contact hyperfine field of size 1.0 T.", "By Löwdin's projections, Sn1's valence shell holds 0.80 s and 1.52 p electrons, of which the p orbital along the axis of Vzz holds 0.51 electrons, and the two across it 0.50 each on average; Sn2's valence shell holds 0.80 s and 1.52 p electrons, of which the p orbital along the axis of Vzz holds 0.52 electrons, and the two across it 0.50 each on average. These counts move charge from anions to cations, so they compare only between sites with like neighbours, and to about 0.03 electron. In our tests an imbalance of under 0.2 electron followed the gradient poorly. In a few test crystals an s electron was worth about +3.6 mm/s of shift, and a p electron −0.4.", "The remaining notes are on the crystal's structure and ground state.", "The ground state's Fermi level lies about 0.2 eV below a gap of about 0.5 eV, with 1 hole between them for every 40 atoms."]}, "run_times": {"this_property": ["r²SCAN single point with electric field gradients, 2 runs (40 atoms, spin-polarised): 9.4 min (120 k-points) and 20 min (200 k-points) on 16 vCPUs (Intel Xeon).", "r²SCAN single point (40 atoms, 192 k-points, spin-polarised): 23 min on 16 vCPUs (Intel Xeon).", "Together these used 14 vCPU-hours."]}}